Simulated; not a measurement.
{"formula": "FeNi2Zn", "space_group": "P4/mmm", "property": "magnetocrystalline anisotropy and orbital moments", "method": {"name": "r²SCAN with spin–orbit coupling, in the projected form, by second variation, summed by tetrahedra", "program": "dft", "known_error": "On 20 ferromagnetic metals in our tests, given their measured structures and orders, it had the measured easy direction for 16 and the anisotropy constant within a factor of two for 10, but another order can reverse its sign. r²SCAN has no unique form for spins that can tilt. On 60 random magnets with small cells, in the DFT code but with smearing, older PAW data and coarser k-meshes, the spin–orbit part in its multicollinear form, which we trust less, differed from the projected form's by a median of 21%, and had the other sign for 6. In the projected form, second variation came within 10% of self-consistent runs for 56 of the 58 of those that had both."}, "notes": ["These values belong to the calculated collinear order, which may well not be the real one, and another order would have others.", "The anisotropy is for 0 K, and includes the dipolar energy. We haven't tested the orbital moments against measurements.", "The remaining notes are on the crystal's structure and ground state.", "r²SCAN puts the magnetic metals Cr, Fe and Co too low in energy beside many of their compounds, so one that has been made can seem unstable, most of all where that element is among its competing phases.", "r²SCAN can give a metal moments that are too large, or that the real one lacks, and can choose the wrong order."], "caution": "Some of these results are doubtful; see the notes after them.", "values": {"anisotropy_constant_MJ_per_m3": -0.26, "anisotropy_energy_meV_per_magnetic_atom": -0.025, "easy_plane_at_right_angles_to": "c", "direction_is_clear_of_the_k_point_error": true, "field_that_turns_it_out_of_the_plane_T": 0.67, "spin_magnetisation_T": 0.98, "orbital_moments_μB": {"spins along c": {"Fe": 0.057, "Ni": 0.033}, "spins along a": {"Fe": 0.048, "Ni": 0.033}}}, "structure": {"cell": {"a": 2.596, "c": 6.784}, "sites": [["Fe", "1a", 0, 0, 0], ["Ni", "2h", 0.5, 0.5, 0.2468], ["Zn", "1b", 0, 0, 0.5]], "relaxed_in": "r²SCAN", "starting_structure": "a calculated one from the Alexandria database"}, "ground_state": {"method": "r²SCAN", "program": "dft", "energy_above_hull_meV_per_atom": 27, "magnetic_order": "ferromagnetic", "kind_of_order_is_decided_in_this_method": false}, "notes_on_the_results": {"notes": ["Spin–orbit coupling is added to the collinear state by second variation. In r²SCAN the spin moments within atomic spheres are Fe 3.05, Ni 0.53, Zn −0.03 μB. The magnetic atoms are taken to be those of Fe and Ni.", "The spins lie in the plane at right angles to c. Along c they cost 0.0248 meV per magnetic atom more, so K = −0.260 MJ/m³, to within about 0.027 from the k-points and how they are summed.", "In meV per magnetic atom, the energy along a less that along c is made of +0.0097 from spin–orbit coupling in second variation with smearing, +0.0001 from removing the smearing and −0.0345 from the dipolar fields between the atoms (without a sample's shape). Half the change in each element's spin–orbit energy is Fe +0.0336, Ni −0.0305, Zn +0.0054. That splits what two elements cause together equally between them, and would add up to the first part if second order were exact.", "Orbital moments are means over a site's atoms, projected on orthogonalised (Löwdin) atomic orbitals, in second variation, and positive where parallel to the atom's spin.", "As a magnet it has no easy axis, and so no magnetic hardness.", "The elements' parts nearly cancel, so second variation may be far off a self-consistent result.", "The dipolar part is summed over the spin density of the run without spin–orbit coupling. It leaves out each atom's field on itself, taking an atom to be all the points that lie nearest to it. With touching spheres as the atoms, it would be −0.0342 meV per magnetic atom, in place of −0.0345.", "In its projected form, r²SCAN sees the spin density only along the direction that is being tested, so a tilt of the spins away from that direction has no exchange field.", "The finest k-mesh has 8,000 points. The directions' energies are summed on it by tetrahedra, which have no smearing but converge more slowly with the k-mesh. The density, the spin and orbital moments and the elements' shares have a Gaussian smearing of 0.1 eV. The PAW data and the cutoff, of 561 eV, are the defaults of the DFT code.", "The remaining notes are on the crystal's structure and ground state.", "The magnetic order is undecided, since the lowest states are too close to rank with confidence."]}, "run_times": {"this_property": ["r²SCAN single point (4 atoms, 1,000 k-points, spin-polarised): 19 s on 4 vCPUs (Intel Xeon).", "NumPy and SciPy, dipolar sum over the spin density: 2 s on 4 vCPUs (Intel Xeon).", "r²SCAN single point with force-theorem magnetic anisotropy, continued from the converged state (4 atoms, 1,000 k-points, 8,000-point k-mesh for the non-self-consistent bands, spin-polarised): 2.5 min on 4 vCPUs (Intel Xeon).", "Together these used 12 vCPU-minutes."]}}